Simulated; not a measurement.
{"formula": "K2TlNpS4", "space_group": "P2/m", "property": "magnetic ground state among collinear orders", "method": {"name": "r²SCAN+rVV10", "program": "dft", "known_error": "On compounds of Ce, Yb and the actinides in our tests, it told rightly whether a magnet has a net moment or is an antiferromagnet in 29 of 41, and gave moments to 30 of 43 that have no magnetic order."}, "notes": ["The moments are spins alone, and a site's is that within a sphere whose radius is about 0.4 of its atom's shortest bond.", "A label such as S1 counts that element's sites, in the structure's order.", "The values with spin–orbit coupling rest on a further run, with no atom moved and the spins started along c. All the others leave it out. A small change in an actinide's spin doesn't show that the coupling matters little.", "A partly filled 5f shell has several states in r²SCAN, and a calculation can end in one that is up to 0.1 eV per atom above the lowest, with another gap and another ranking of the magnetic orders.", "The moments on neptunium are the spins alone, without the orbital moment, which opposes the spin and is usually as large or larger. The real moments on neptunium, and their order, may be quite different, or they may vanish.", "The fillings of the 5f orbitals in these states weren't compared, so some of the difference between them may not be a coupling of the spins.", "r²SCAN puts the filled 5f levels of neptunium too high and the empty ones too low, so the real gap may be much wider than r²SCAN's."], "caution": "Some of these results are doubtful; see the notes after them.", "values": {"magnetic_order": "antiferromagnetic", "kind_of_order_is_decided_in_this_method": true, "net_moment_μB_per_formula_unit": 0.0, "site_moments_μB": {"Np": [2.65, -2.65], "S1": [0.16, -0.16], "S2": [0.1, -0.1]}, "with_spin_orbit": {"sizes_of_spin_moments_μB": {"Np": 2.45, "S": 0.11}}, "without_it_on_the_same_k_points": {"sizes_of_spin_moments_μB": {"Np": 2.65, "S": 0.13}}, "list_of_orders": [{"order": "the ground state's order (spins opposed in none of the Np–Np pairs at 4.12 Å, none at 7.48 Å and all at 7.57 Å)", "energy_meV_per_magnetic_atom": -26}, {"order": "spins opposed in none of the Np–Np pairs at 4.12 Å, all at 7.48 Å and all at 7.57 Å", "energy_meV_per_magnetic_atom": -26}, {"order": "spins opposed in all of the Np–Np pairs at 4.12 Å, none at 7.48 Å and all at 7.57 Å", "energy_meV_per_magnetic_atom": -2.1}, {"order": "spins opposed in none of the Np–Np pairs at 4.12 Å, all at 7.48 Å and none at 7.57 Å", "energy_meV_per_magnetic_atom": -0.3}, {"order": "parallel spins", "energy_meV_per_magnetic_atom": 0}]}, "structure": {"cell": {"a": 7.484, "b": 4.121, "c": 7.486, "beta": 108.42}, "sites": [["K", "1a", 0, 0, 0], ["K", "1f", 0, 0.5, 0.5], ["Tl", "1e", 0.5, 0.5, 0], ["Np", "1g", 0.5, 0, 0.5], ["S", "2m", 0.2967, 0, 0.7168], ["S", "2n", 0.2945, 0.5, 0.2904]], "relaxed_in": "r²SCAN+rVV10", "starting_structure": "a calculated one from the Alexandria database"}, "ground_state": {"method": "r²SCAN+rVV10", "program": "dft", "energy_above_hull_meV_per_atom": 76}, "notes_on_the_results": {"notes": ["By their coarse meshes of k-points, the list's energies can be several meV off.", "Spins are parallel out to 4.12 Å, and opposed in half of the Np–Np pairs at 7.48 Å and in none at 8.24 Å. The spins form alternating (001) layers, 7.1 Å apart.", "This is the lowest state found from nine collinear starts. The list's distances and energies, per Np, are from rougher runs with fewer k-points, on the structure relaxed from parallel spins. With the two compared states relaxed and with the full k-points, this state lies 33 meV per Np below parallel spins. The list leaves out further states, from +35 up."]}}